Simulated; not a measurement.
{"formula": "SrGaGeH", "space_group": "P3m1", "property": "phonon spectrum", "method": {"name": "harmonic phonons by finite displacements in r²SCAN", "program": "The DFT code for the forces and phonopy 4.13 for the interpolation, with our own scripts for the force constants and sums", "known_error": "In our tests of r²SCAN on insulators without moments, the highest optical frequency at Γ, without any longitudinal shift, was typically 1.3% from the measured one (91 crystals) and the entropy at 298 K 1.2% (62), with nine in ten within about 6 and 4%, but one soft polar mode was 30% too low."}, "notes": ["The force constants are from frozen waves at 4 distinct wavevectors, on a superlattice that is at least 8 Å across.", "The LO–TO splitting is from Born charges and ε∞ found by perturbation theory with r²SCAN.", "The optical frequencies at Γ are without the shift of the longitudinal modes.", "On a superlattice under 10 Å across the displacements may be off by 5% or more, since it has few of the long waves on which they rest.", "The sums over the modes are given whether or not the crystal survives to each temperature, and leave out anharmonicity and thermal expansion.", "An instability between the calculated wavevectors could be missed, as could a weak one to a uniform strain.", "The Debye temperature is that of a Debye spectrum with the same mean frequency, and can lie far from the usual one, which rests on the sound waves.", "The dispersion's lines are in the reciprocal axes of the conventional cell, and run from Γ up to the wave that doubles the primitive cell. A point with * is interpolated, which is least sure for the lowest branches, and can make a real mode imaginary. At ζ = 0 the longitudinal modes have their shift for that direction. On a superlattice under 10 Å across, a low mode with * can be off by half or more, as one was in our test of HfVGe."], "structure": {"cell": {"a": 4.212, "c": 4.993}, "sites": [["Sr", "1a", 0, 0, 0], ["Ga", "1b", "1/3", "2/3", 0.4447], ["Ge", "1c", "2/3", "1/3", 0.562], ["H", "1b", "1/3", "2/3", 0.0981]], "relaxed_in": "r²SCAN", "starting_structure": "a calculated one from the Materials Project"}, "values": {"has_imaginary_modes": false, "highest_frequency_cm-1": 1310, "optical_frequencies_at_gamma_cm-1": [116, 116, 125, 163, 250, 250, 842, 842, 1200], "highest_longitudinal_frequency_at_gamma_cm-1": 1294, "frequencies_at_zone_boundary_cm-1": {"L": [69, 73, 106, 116, 122, 148, 208, 219, 234, 857, 880, 1209], "A": [76, 76, 91, 91, 99, 129, 170, 251, 251, 871, 871, 1310], "M": [86, 90, 95, 108, 114, 161, 208, 218, 237, 857, 908, 1220]}, "dispersion_cm-1": {"(ζ, 0, 0)": {"ζ = 0": [0, 0, 0, 116, 121, 125, 163, 250, 259, 842, 890, 1200], "ζ = 1/8*": [30, 31, 59, 115, 118, 125, 165, 248, 257, 844, 893, 1203], "ζ = 1/4*": [58, 59, 103, 113, 114, 126, 173, 244, 250, 850, 900, 1209], "ζ = 3/8*": [78, 82, 96, 110, 119, 150, 189, 235, 239, 855, 906, 1217], "ζ = 1/2": [86, 90, 95, 108, 114, 161, 208, 218, 237, 857, 908, 1220]}, "(ζ, ζ, 0)": {"ζ = 0": [0, 0, 0, 116, 121, 125, 163, 250, 259, 842, 890, 1200], "ζ = 1/6*": [51, 83, 100, 112, 120, 132, 174, 243, 246, 854, 900, 1212], "ζ = 1/4*": [66, 85, 102, 122, 137, 153, 188, 226, 238, 867, 898, 1220], "ζ = 1/3*": [72, 76, 100, 143, 146, 150, 200, 211, 236, 884, 885, 1223], "ζ = 1/2": [86, 90, 95, 108, 114, 161, 208, 218, 237, 857, 908, 1220]}, "(0, 0, ζ)": {"ζ = 0": [0, 0, 0, 116, 116, 155, 165, 250, 250, 842, 842, 1294], "ζ = 1/8*": [23, 23, 32, 114, 114, 153, 166, 250, 250, 847, 847, 1296], "ζ = 1/4*": [45, 45, 62, 108, 108, 146, 168, 251, 251, 857, 857, 1302], "ζ = 3/8*": [64, 64, 87, 99, 99, 136, 169, 251, 251, 867, 867, 1308], "ζ = 1/2": [76, 76, 91, 91, 99, 129, 170, 251, 251, 871, 871, 1310]}}, "density_of_states": {"bin_width_cm-1": 100, "percent_of_modes": [22, 35, 18, 0, 0, 0, 0, 0, 16, 1, 0, 0, 8, 0]}, "mean_frequency_cm-1": 354, "mean_frequency_by_element_cm-1": {"Sr": 109, "Ga": 165, "Ge": 158, "H": 985}, "debye_temperature_of_the_mean_frequency_K": 680, "widest_gap_cm-1": 583, "branch_groups": [{"branches": 9, "range_cm-1": [0, 259], "kinetic_energy_percent": {"Ge": 33, "Sr": 33, "Ga": 33}}, {"branches": 2, "range_cm-1": [842, 908], "kinetic_energy_percent": {"H": 100}}, {"branches": 1, "range_cm-1": [1200, 1310], "kinetic_energy_percent": {"H": 99}}], "zero_point_energy_meV_per_atom": 65.9, "vibrational_free_energy_meV_per_atom": {"50 K": 65, "100 K": 62, "200 K": 45, "298 K": 20, "600 K": -94, "1000 K": -299}, "vibrational_entropy_J_per_K_mol_atoms": {"50 K": 3.4, "100 K": 10.4, "200 K": 21.1, "298 K": 28.4, "600 K": 43.0, "1000 K": 54.9}, "isochoric_heat_capacity_J_per_K_mol_atoms": {"50 K": 6.9, "100 K": 13.2, "200 K": 17.3, "298 K": 19.2, "600 K": 22.5, "1000 K": 23.9}, "isochoric_specific_heat_at_298_K_J_per_g_K": 0.332, "mean_on_site_force_constant_N_per_m": {"Sr": 71, "Ga": 143, "Ge": 128, "H": 60}, "rms_displacement_along_one_axis_at_298_K_Å": {"Sr": 0.1, "Ga": 0.092, "Ge": 0.093, "H": 0.153}, "rms_displacement_along_one_axis_at_0_K_Å": {"Sr": 0.044, "Ga": 0.043, "Ge": 0.043, "H": 0.135}, "rms_displacement_by_axis_at_298_K_Å": {"Sr": {"c": 0.107, "perpendicular to c": 0.097}, "Ga": {"c": 0.098, "perpendicular to c": 0.089}, "Ge": {"c": 0.106, "perpendicular to c": 0.086}, "H": {"c": 0.143, "perpendicular to c": 0.157}}}, "ground_state": {"method": "r²SCAN", "program": "dft", "energy_above_hull_meV_per_atom": 0, "magnetic_order": "none"}, "notes_on_the_results": {"notes": ["The zone's boundary is listed only where a wave doubles the cell. The softest mode there has 39% of its kinetic energy on Sr, 31% on Ga and 29% on Ge, and moves the atoms mostly perpendicular to c.", "The remaining notes are on the crystal's structure and ground state.", "At its size, the gap in r²SCAN is typically 20 to 40% too narrow, by our tests, and can be under half the real one."]}, "run_times": {"this_property": ["r²SCAN single point, 9 runs (4 atoms, 864 k-points): 21 to 39 s each on 4 vCPUs (AMD EPYC), summing to 4.6 min.", "r²SCAN single point, 20 runs (8 atoms, 432 k-points): 12 to 19 s each on 16 vCPUs (AMD EPYC), summing to 5.0 min.", "r²SCAN DFPT permittivity and Born charges with their ground state (4 atoms, 448 k-points, 1,089-point k-mesh for the density and further k-points of its own for the field's response): 2.4 min on 4 vCPUs (AMD EPYC).", "phonopy, phonon spectrum and thermal properties from given force constants (4 atoms): 2 s on 4 vCPUs (Intel Xeon).", "phonopy, phonon density of states from given force constants (4 atoms): 1 s on 4 vCPUs (Intel Xeon).", "phonopy, phonon dispersion from given force constants (4 atoms): 1 s on 4 vCPUs (Intel Xeon).", "Together these used 1.8 vCPU-hours."]}}